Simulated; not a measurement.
{"formula": "Y3Cu4Ga2", "space_group": "C2/m", "property": "plasma frequency and Fermi velocity", "method": {"name": "r²SCAN", "program": "The DFT code and BoltzTraP2 26.3.1", "known_error": "In our tests on 28 metals, its plasma frequencies missed the measured ones by 13% in the median and were mostly too high, most of all in the magnets Fe and FeSn, at 1.7 and 2.6 times the measured."}, "notes": ["BoltzTraP2 interpolated the bands from 2573 irreducible k-points. The sums over the Fermi surface are at 300 K, without spin–orbit coupling. The plasma frequency is Drude's, unscreened. All electrons are taken to have one mean free path λ, which isn't calculated. Correlations that make electrons heavier are left out."], "structure": {"cell": {"a": 10.348, "b": 4.279, "c": 8.208, "beta": 111.88}, "sites": [["Y", "2a", 0, 0, 0], ["Y", "4i", 0.3528, 0, 0.3145], ["Cu", "4i", 0.0842, 0, 0.4152], ["Cu", "4i", 0.2768, 0, 0.9398], ["Ga", "4i", 0.3573, 0, 0.6916]], "relaxed_in": "r²SCAN", "starting_structure": "a calculated one from the Alexandria database"}, "values": {"plasma_frequency_eV": 3.84, "rms_fermi_velocity_1e5_m_per_s": 3.94, "resistivity_times_mean_free_path_1e-16_ohm_m2": 14.6, "lowest_plasma_frequency_eV": 3.19, "highest_plasma_frequency_eV": 4.64, "resistivity_times_mean_free_path_along_best_axis_1e-16_ohm_m2": 10.7, "resistivity_times_mean_free_path_along_worst_axis_1e-16_ohm_m2": 20.2}, "ground_state": {"method": "r²SCAN", "program": "dft", "energy_above_hull_meV_per_atom": 27, "magnetic_order": "none"}, "notes_on_the_results": {"notes": ["The plasma frequency is 4.64 eV along b, 3.54 at 20° from the normal to the ab plane and 3.19 at 20° from a, with a root mean square of 3.84. On their own k-mesh, these sums have 0.68 states per eV and atom at the Fermi level.", "The resistivity times λ is 10.7 × 10⁻¹⁶ Ω m² along b, 15.9 at 11° from [101] and 20.2 at 3° from [10−1], with a harmonic mean of 14.6."]}, "run_times": {"this_property": ["r²SCAN single point with band energies, 8 runs (9 atoms, 288 k-points): from 13 s (bands at 134 k-points) to 28 s (bands at 1,287 k-points) on 16 vCPUs (AMD EPYC), summing to 2.8 min.", "BoltzTraP2, band interpolation and Boltzmann transport, 4 runs (9 atoms, 6 bands): from 3 s (134 irreducible k-points) to 29 s (2,573 irreducible k-points) on 4 vCPUs (Intel Xeon), summing to 44 s.", "Together these used 47 vCPU-minutes."]}}